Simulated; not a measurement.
{"formula": "PbCu2O2", "space_group": "C2/c", "property": "relaxed structure and ground state", "method": {"name": "PBEsol", "program": "dft", "in_general": "The crystal is relaxed with density functional theory in a plane-wave PAW code, using PBEsol, a GGA functional, with spin. DFT starts from a learned potential's guess (PET-MAD or PET-OMat) where that lies near the starting structure, and from the starting structure too where the guess goes far. A few collinear magnetic orders are tried wherever a moment survives, and the relaxation keeps the starting symmetry unless such an order lowers it. All this is at 0 K, for perfectly ordered crystals, without zero-point energy, spin–orbit coupling, a Hubbard U or long-range dispersion forces.", "caveats": ["Spin–orbit coupling, which is left out, may narrow or close this gap. In our tests on 186 insulators with lead, pooled over methods from PBE and r²SCAN to hybrids and G₀W₀, it took 0.3 eV off the gap in the median, and up to 1.4."]}, "values": {"volume_Å3_per_atom": 14.58, "density_g_per_cm3": 8.34, "formation_energy_eV_per_atom": -0.687, "band_gap_eV": 0.46, "least_direct_gap_eV": 0.72, "magnetic_order": "none"}, "structure": {"cell": {"a": 8.058, "b": 8.19, "c": 6.041, "beta": 132.99}, "sites": [["Pb", "4e", 0, 0.3837, 0.25], ["Cu", "4a", 0, 0, 0], ["Cu", "4c", 0.25, 0.25, 0], ["O", "8f", 0.1749, 0.1814, 0.2114]], "relaxed_in": "PBEsol", "starting_structure": "a measured one from the Crystallography Open Database", "before_relaxation": {"space_group": "C2/c", "cell": {"a": 8.222, "b": 8.289, "c": 6.015, "beta": 132.62}, "sites": [["Pb", "4e", 0, 0.3725, 0.25], ["Cu", "4a", 0, 0, 0], ["Cu", "4c", 0.25, 0.25, 0], ["O", "8f", 0.1708, 0.1833, 0.2101]]}}, "measured": ["Measured at an unlisted temperature: a = 8.222 Å, b = 8.289 Å, c = 6.015 Å and β = 132.62° (Szillat and Teske, Zeitschrift für anorganische und allgemeine Chemie 620, 1307, 1994; COD 1535315). The relaxed volume is 3.3% smaller. In the measured cell, the relaxed fractional coordinates put every atom within 0.10 Å of its measured place."], "notes_on_the_results": {"notes": ["Relaxed PbCu₂O₂: space group C2/c, 10 atoms in the primitive cell, 14.58 Å³ per atom, 8.34 g/cm³", "Neighbours: Pb has 4 O (2 at 2.29 and 2 at 2.47 Å) [PbO₄, all to one side, with angles of 79, 83, 87 and 155°]. Cu1 has 2 O at 1.84 Å (180° apart) and 2 Cu at 2.87 Å. Cu2 has 2 O at 1.83 Å (180° apart) and 2 Cu at 2.87 Å. O has 2 Cu at 1.83 and 1.84 Å (103° apart) and 2 Pb at 2.29 and 2.47 Å. The shortest Pb–Cu distance is 3.34 Å and Pb–Pb 3.57 Å.", "Formation energy: −0.687 eV per atom, from fcc Pb (space group Fm-3m), fcc Cu (space group Fm-3m) and O₂ molecules.", "Magnetism: no moments survive from a start with parallel spins.", "Band gap (PBEsol): 0.46 eV, indirect, from a point near k = (0.27, 0, −0.43) to the zone-boundary point k = (0, 1, 0). The least direct gap is 0.72 eV, at the zone-boundary point k = (0, 1, 0). Spin–orbit coupling, which is left out, may narrow or close this gap. In our tests on 186 insulators with lead, pooled over methods from PBE and r²SCAN to hybrids and G₀W₀, it took 0.3 eV off the gap in the median, and up to 1.4. Here k is in the reciprocal axes of the conventional cell."]}, "run_times": {"this_calculation": ["PBEsol single point, 3 runs (10 atoms): from 10 s (60 k-points, spin-polarised) to 15 s (252 k-points) on 4 vCPUs (Intel Xeon), summing to 39 s.", "PBEsol relaxation (10 atoms, 5×5×5 k-mesh, 7 steps): 19 s on 4 vCPUs (Intel Xeon).", "PBEsol single point with band energies (10 atoms, 150 k-points, bands at 259 k-points): 9 s on 16 vCPUs (AMD EPYC).", "PBEsol single point with band energies, 2 runs (10 atoms, 150 k-points): 8 s (bands at 42 k-points) and 10 s (bands at 15 k-points) on 4 vCPUs (Intel Xeon).", "Together these used 7.5 vCPU-minutes."]}}